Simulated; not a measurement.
{"formula": "AuScTe2", "space_group": "P2_1/c", "property": "Mössbauer parameters", "of": {"nucleus": "197Au"}, "method": {"name": "r²SCAN+rVV10", "program": "dft", "known_error": "Those of linear gold(I) were 11 to 38% too small, and those of square-planar gold(III) up to 1.9 mm/s off, most of all where the measured one is near zero."}, "notes": ["Spin–orbit coupling is left out, which can move the gradients at and beside Au and Te. In our tests it moved some heavy elements' by next to nothing, and Bi's in Bi₂Se₃ by over half.", "The remaining notes are on the crystal's structure and ground state.", "Without spin–orbit coupling, a narrow gap in r²SCAN+rVV10 of a compound of Sb, Te, Hg or Tl can be too wide as well as too narrow.", "With spin–orbit coupling a gap in r²SCAN+rVV10 is usually too narrow, so it needn't be nearer the real one than the gap without."], "structure": {"cell": {"a": 8.34, "b": 7.052, "c": 8.761, "beta": 118.1}, "sites": [["Au", "4e", 0.1172, 0.156, 0.0641], ["Sc", "4e", 0.0421, 0.5413, 0.8158], ["Te", "4e", 0.2247, 0.7181, 0.1637], ["Te", "4e", 0.3203, 0.2475, 0.4012]], "relaxed_in": "r²SCAN+rVV10", "starting_structure": "a calculated one from the Alexandria database"}, "values": {"sites": {"Au": {"isomer_shift_mm_per_s": null, "quadrupole_splitting_mm_per_s": 2.34, "Vzz_1e21_V_per_m2": 20.9, "asymmetry": 0.57, "Vzz_axis": "at 87° to its shortest bond (to Te)"}}}, "ground_state": {"method": "r²SCAN+rVV10", "program": "dft", "energy_above_hull_meV_per_atom": 82, "magnetic_order": "none"}, "notes_on_the_results": {"notes": ["The parameters are for atoms at rest. Velocities are for the γ ray of 77.3 keV. The splitting has the sign of eQVzz, for the ground level's tabulated quadrupole moment Q of +547 mb (Stone, IAEA, INDC(NDS)-0833, 2021).", "At Au the isomer shift comes out as +1.45 mm/s.", "By Löwdin's projections in the DFT code, Au's d orbitals hold 9.66 electrons, and dxy + dx²−y² − (dxz + dyz)/2 − dz² is −0.03, with z along the axis of Vzz. These counts move charge from anions to cations, so they compare only between sites with like neighbours, and to about 0.03 electron. A positive imbalance makes Vzz more positive, but uneven p orbitals, which aren't counted, often outweigh it.", "The isomer shift is against a source in Pt, from the density at the nucleus by a straight line that is fitted to the measured shifts of 12 sites. It misses those by nearly a fifth of their range, so the shift isn't given as a value."]}, "run_times": {"this_property": ["r²SCAN+rVV10 single point with electric field gradients (16 atoms, 90 k-points): 98 s on 4 vCPUs (Intel Xeon).", "r²SCAN+rVV10 single point (16 atoms, 90 k-points): 23 s on 16 vCPUs (AMD EPYC).", "Together these used 13 vCPU-minutes."]}}